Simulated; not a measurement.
{"formula": "AgGaS2", "space_group": "I-42d", "property": "point defect", "of": {"defect": "Ga vacancy"}, "method": {"name": "HSE06 supercell at one k-point, with the atoms relaxed from where r²SCAN left them after a search in PBEsol, and corrected for its size, with r²SCAN's changes of energy in a larger supercell of 96 atoms", "program": "VASP 6.6.1, with our DFT code for the band gap and the permittivities, and pydefect 0.10.1 for the correction", "known_error": "This sort of defect wasn't checked systematically, but donors' levels deeper than 0.1 eV were 0.3 eV from measured ones on average, and anion vacancies' 0.5 eV; those tests had no larger supercell and no relaxation in the hybrid."}, "notes": ["Charges from +3 to −3 were calculated, in a supercell of 48 atoms whose images lie 10.5 Å apart. There, at one mean-value k-point, away from Γ, VASP relaxed 54 defect structures with PBEsol, and then, with r²SCAN, the best at each charge that the defect held. A relaxation stops, often at its first step in the second functional, once it is predicted to gain under 4 meV more in the first or 8 meV in the second, and that gain is counted. One that runs out of steps may have up to 50 meV left. The size correction (after Kumagai and Oba) uses a static permittivity of 9.0 to 9.1 by axis.", "The remaining notes are on the crystal's structure and ground state.", "r²SCAN puts Cu's and Ag's filled d levels too high, so such a compound's gap is typically 0.6 to 1.1 eV too narrow, and can close."], "caution": "Some of these results are doubtful; see the notes after them.", "values": {"host_band_gap_eV": 2.28, "stable_charges": [3, 1, 0, -2, -3], "further_charges_may_be_stable": true, "transition_levels": [{"charges": "+3/+1", "above_valence_band_eV": 0.03, "below_conduction_band_eV": 2.25}, {"charges": "+1/0", "above_valence_band_eV": 1.07, "below_conduction_band_eV": 1.21}, {"charges": "0/-2", "above_valence_band_eV": 1.2, "below_conduction_band_eV": 1.08}, {"charges": "-2/-3", "above_valence_band_eV": 1.33, "below_conduction_band_eV": 0.95}], "capture_of_a_carrier": {"charge_before": 1, "captures": "electron", "zero_phonon_line_eV": 1.21, "relaxation_energy_eV": 1.55, "mean_phonon_energy_meV": 18, "huang_rhys_factor": 87.0, "classical_barrier_to_nonradiative_capture_eV": 0.02, "emission_peak_if_radiative_eV": null, "emission_width_at_300_K_eV": null}}, "structure": {"cell": {"a": 5.756, "c": 10.392}, "sites": [["Ag", "4a", 0, 0, 0], ["Ga", "4b", 0, 0, 0.5], ["S", "8d", 0.2893, 0.25, 0.125]], "relaxed_in": "r²SCAN", "starting_structure": "a calculated one from the Materials Project"}, "ground_state": {"method": "r²SCAN", "program": "our DFT code", "energy_above_hull_meV_per_atom": 0, "magnetic_order": "none"}, "notes_on_the_results": {"notes": ["VASP then relaxed the perfect cell and eight of the defect's structures in HSE06, on the same lattice. The perfect cell's atoms moved by up to 0.01 Å, which gained 0.01 eV, and the defect's structures were given the same moves beforehand. The valence-band top is the perfect cell's highest level, moved by r²SCAN's step from its k-point to the true top. The gap of 2.28 eV is HSE06's by our DFT code on r²SCAN's structure, plus the 0.03 eV by which relaxing widened it at the cell's k-point.", "With r²SCAN, VASP also relaxed the states that are stable or nearly so in a larger supercell, of 96 atoms whose images lie 13.2 Å apart, and corrected them likewise. That changed their energies by +0.07 eV at +3, +0.10 eV at +2, +0.16 eV at +1, +0.04 eV at 0, +0.13 eV at −1, +0.11 eV at −2 and 0.00 eV at −3. HSE06 wasn't run in that cell, and its energies at those charges are given the same changes. A still larger cell might move a level by up to as much again, either way.", "As the Fermi level rises through the gap, the defect's charge goes from +3 to +1, then 0, then −2, then −3. (+3/+1) lies 0.03 eV above the valence-band top and 2.25 eV below the conduction-band bottom. It takes more than one electron at once, but there the charge +2 lies 0.09 eV higher, so near that a negative U isn't shown. (+1/0) lies 1.07 eV above the valence-band top and 1.21 eV below the conduction-band bottom. (0/−2) lies 1.20 eV above the valence-band top and 1.08 eV below the conduction-band bottom. It takes more than one electron at once (negative U), and there the charge −1 lies 0.18 eV higher. (−2/−3) lies 1.33 eV above the valence-band top and 0.95 eV below the conduction-band bottom.", "Counting from the valence-band top, the study from r²SCAN's energies, in HSE06's gap of 2.25 eV on r²SCAN's structure, has (+2/+1) at 0.01 eV; (+1/0) at 0.64 eV; (0/−1) at 0.90 eV; (−1/−2) at 1.14 eV; (−2/−3) at 1.54 eV.", "At a charge of −3, its 4 nearest S (at first 2.28 Å away) move about 0.1 Å inwards. At a charge of −2, with one unpaired electron and 45% of the atoms' spin on two S, its 4 nearest S (at first 2.28 Å away) move about 0.1 Å inwards. At a charge of 0, with one unpaired electron and 53% of the atoms' spin on two S, its 4 nearest S (at first 2.28 Å away) move by up to 0.1 Å outwards and 0.5 Å inwards, and two S have formed a bond of 2.10 Å. At a charge of +1, one S atom nearby moves 1.9 Å towards the site, and then has 2 S at 2.04 to 2.09 Å. At a charge of +3, one S atom nearby moves 2.4 Å, into the empty site, and then has 3 S at 2.06 to 2.09 Å.", "The defect's own relaxation in HSE06 gained 0.07 eV at +3, 0.08 eV at +2, 0.03 eV at +1, 0.03 eV at 0, 0.03 eV at −1, 0.01 eV at −2 and 0.01 eV at −3.", "At a charge of +1 the defect can capture an electron from the conduction-band bottom, which frees 1.21 eV. The atoms then move, by 15.5 amu^½ Å in mass-weighted distance, and give 1.55 eV to phonons, which is more than that, so it gives off no light. Of that relaxation, 0.09 eV is the correction for the cell's size, mostly for the ions' polarisation beyond it. The motion and its forces are only those within the cell. By the forces that set off that motion, the phonons' mean energy is 18 meV, and so the Huang–Rhys factor is 87. The two states' parabolas cross 0.02 eV up, which is the classical barrier to capture without light. Any error in HSE06's gap passes into these energies. Stiff modes rule the phonons' mean energy, so the Huang–Rhys factor is a lower bound. In our one test, HSE06 put the emission of C in GaN 0.6 eV too low.", "At a charge of −1 at least one starting structure didn't settle, or rearranged the whole cell, and is left out. At a charge of −1 or above, the vacancy's holes can bond the anions around it in many ways. So further starting structures brought those anions together, or moved one towards the empty site. The most promising new structures, if any, were also relaxed in r²SCAN, and count where it finds them clearly lower. A still lower one isn't ruled out. That near the valence-band top, and at so high a charge, (+3/+1) may not lie in the gap at all, given the error of the correction for the cell's size.", "At a charge of +3 it has in effect become S on Ga's site beside a vacancy of S. No barrier to that change was calculated, so a plain vacancy may persist, with other levels. Only the nearest neighbours are listed, so longer bonds may be left out.", "The study in r²SCAN has these doubts, which the hybrid hasn't tested. With the Fermi level at the conduction-band bottom, Ag on Ga's site and a distant vacancy of Ag together cost 1.1 eV less, so there this vacancy may turn into such a pair.", "In r²SCAN another spin lay about as low at a charge of −1. The hybrid wasn't run with that spin, so such a charge may be more stable than it seems here.", "The remaining notes are on the crystal's structure and ground state.", "The crystal's relaxation began in space group Cc with 8 atoms in the primitive cell, and ended within 0.03 Å of the higher symmetry of space group I-42d."]}, "run_times": {"this_property": ["Our DFT code, r²SCAN single point, 2 runs (8 atoms): 5 s (60 k-points) and 11 s (245 k-points) on 4 vCPUs (AMD EPYC).", "Our DFT code, HSE06 single point with band energies (8 atoms, 60 k-points, bands at 5 k-points): 75 s on 16 vCPUs (AMD EPYC).", "Our DFT code, r²SCAN single point with band energies (8 atoms, 5×5×5 k-mesh, bands at 4 k-points): 12 s on 4 vCPUs (AMD EPYC).", "Our DFT code, r²SCAN DFPT Γ-point phonons, permittivity and Born charges with their ground state (8 atoms, 100 k-points, further k-points of its own for the field's response): 51 s on 16 vCPUs (AMD EPYC).", "pydefect, finite-size charge corrections, 82 runs: 2 to 4 s each on 4 vCPUs, summing to 3.2 min.", "Its runs, timed or not, include those on the perfect crystal, and the semilocal search for the defect's structures."]}}